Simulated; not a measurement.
{"material": "amorphous Si₆₆Ca₂₂Y₁₂ oxide", "family": "silicate glasses and oxynitrides", "design": {"base": "Si", "second": "Ca", "second_percent": 22, "third": "Y", "third_percent": 12, "fourth": null, "fourth_percent": 0, "nitrogen": 0}, "nominal_atomic_percent": {"Ca": 8.09, "O": 63.24, "Si": 24.26, "Y": 4.41}, "method": "One cell of this glass, which learned potentials quenched from the melt and DFT then relaxed. One cell's values scatter about the glass's. Springs kept the hot anions from pairing. So fast a quench leaves more disorder than a real glass has, and the composition may really crystallise or unmix. VASP then calculated the cells in r²SCAN+rVV10 at one k-point, without spin. A cell counts as relaxed if no force is over 0.15 eV/Å. A learned potential proposes how the ions follow a strain or a field, and directions in which it slides are pinned. That can leave one cell's modulus a fifth too high. The moduli are Voigt's averages, an upper bound. Neighbours are counted within 1.32 times the cation's usual distance to its three nearest anions, and their means are over the cations. The mean bond length averages each kind of bond's median. The formation energy is from the elements' crystals and molecules, whose runs had their own cutoff and k-meshes, with no correction. The electrons' responses are plain r²SCAN's. The spectrum is of independent electrons on a finer mesh, with the empty bands raised by HSE06's shift. Tauc's line is fitted where α is 30,000 to 200,000 per cm, and no gap is given where it ends well below the cells' lowest transitions. The index is at 633 nm, from ε∞ in a finite field, with that spectrum's dispersion.", "check_against_measurements": {"summary": "Against measurements on dense films and bulk glasses of oxides and oxynitrides, this method's mean error, and its root-mean-square error in a change, were: density 1% low and 5% (45 cases); Young's modulus 18% low and 21% (29 cases); index 1% high and 3% (34 cases); dielectric constant κ 3% low and 37% (76 cases); Tauc gap 13% low and 23% (31 cases, and 1 with no value). Over amorphous materials of all sorts, they were 1% high and 2% for 50 bond lengths, and 1% high and 13% for 53 coordination numbers. No formation energy or thermal conductivity was compared.", "properties": {"density": {"bar": "met", "least_change_taken_as_resolved": "12%"}, "Young's modulus": {"bar": "missed, with an error in a change of 21% (23% among films), against a bar of 11% and 64% for predicting no change", "least_change_taken_as_resolved": "26%"}, "refractive index": {"bar": "missed, with an error in a change of 4.1% among films, against a bar of 3.5% and 19% for predicting no change", "least_change_taken_as_resolved": "7%"}, "dielectric constant κ": {"bar": "missed, with an error in a change of 37% (45% among films), against a bar of 15% and 90% for predicting no change", "least_change_taken_as_resolved": "57%"}, "Tauc gap": {"bar": "missed, with an error in a change of 23%, against a bar of 9% and 39% for predicting no change", "least_change_taken_as_resolved": "26%"}, "mean bond length": {"bar": "missed, with an error in a change of 2.7% among films, against a bar of 2% and 22% for predicting no change", "least_change_taken_as_resolved": "4%"}, "mean coordination number": {"bar": "missed, with an error in a change of 13% (15% among films), against a bar of 10% and 69% for predicting no change", "least_change_taken_as_resolved": "17%"}}}, "atoms_in_the_cell": {"Ca": 8, "O": 62, "Si": 24, "Y": 4}, "density_g_per_cm3": 2.883, "youngs_modulus_gpa": 77.702, "mean_coordination": 4.611, "mean_bond_length_angstrom": 1.931, "formation_energy_ev_per_atom": -3.186, "bulk_modulus_gpa": 59.899, "shear_modulus_gpa": 30.262, "failures": [], "structure_from_the_learned_potential": {"cubic_cell_side_angstrom": 11.099, "positions_angstrom": {"Ca": [[0.706, 7.955, 2.582], [10.699, 4.178, 1.958], [10.372, 10.162, 8.433], [4.063, 9.692, 0.688], [6.574, 7.893, 3.282], [5.919, 1.955, 1.95], [0.591, 2.696, 9.387], [0.753, 2.112, 4.757]], "O": [[1.259, 3.495, 0.479], [4.114, 2.601, 6.5], [9.135, 10.937, 4.458], [6.661, 10.111, 3.736], [2.864, 4.958, 2.119], [3.245, 1.139, 8.639], [6.761, 2.775, 0.04], [6.237, 7.933, 9.91], [5.277, 3.792, 8.985], [7.898, 8.937, 8.186], [7.823, 7.376, 1.08], [10.92, 0.146, 1.088], [7.399, 7.724, 5.868], [7.08, 2.383, 7.826], [3.018, 9.696, 9.634], [9.441, 7.19, 10.166], [9.457, 2.62, 9.833], [3.174, 7.158, 6.308], [10.302, 8.674, 3.89], [1.912, 9.533, 1.52], [9.087, 10.66, 10.426], [10.385, 6.386, 1.538], [3.208, 2.121, 4.102], [0.817, 0.384, 9.238], [6.746, 0.511, 6.082], [2.409, 6.719, 3.777], [0.406, 10.799, 5.297], [3.2, 10.92, 5.806], [8.63, 4.565, 0.287], [6.226, 5.61, 11.093], [2.008, 8.959, 4.657], [6.567, 4.228, 2.119], [1.709, 0.926, 2.539], [7.609, 1.554, 3.43], [8.045, 4.095, 4.147], [5.551, 3.222, 4.218], [10.058, 2.556, 3.429], [9.433, 6.905, 7.58], [3.586, 4.565, 10.798], [8.811, 2.237, 5.768], [4.381, 0.342, 2.365], [1.438, 2.223, 6.904], [7.783, 4.591, 8.915], [10.357, 4.964, 9.249], [6.22, 10.56, 9.546], [9.657, 9.197, 6.38], [0.981, 4.353, 3.819], [3.625, 2.62, 1.539], [2.734, 3.692, 8.523], [1.456, 9.442, 7.254], [0.679, 7.203, 8.895], [10.025, 8.83, 1.009], [8.805, 0.584, 7.844], [5.343, 7.904, 1.281], [2.413, 0.522, 0.086], [5.338, 8.832, 7.559], [6.273, 4.757, 6.733], [3.433, 4.598, 4.823], [8.388, 10.765, 1.856], [4.002, 6.11, 8.612], [4.627, 8.252, 4.584], [6.014, 5.907, 4.178]], "Si": [[6.382, 9.144, 8.808], [2.358, 0.079, 9.546], [2.751, 3.894, 0.895], [8.533, 8.11, 6.92], [2.373, 5.087, 3.661], [7.925, 11.019, 3.413], [6.529, 4.486, 3.76], [3.242, 1.427, 2.614], [3.087, 7.772, 4.832], [10.188, 9.809, 4.951], [10.318, 6.597, 8.924], [9.047, 4.156, 9.814], [1.405, 11.019, 1.257], [6.574, 3.926, 8.037], [4.122, 3.145, 4.989], [8.681, 2.598, 4.193], [3.912, 4.632, 9.212], [7.006, 4.303, 0.539], [9.431, 7.332, 0.681], [7.89, 1.354, 6.784], [1.825, 10.101, 5.85], [2.878, 2.333, 7.562], [9.582, 10.378, 0.804], [6.364, 7.222, 0.254]], "Y": [[5.445, 6.681, 6.379], [5.252, 10.215, 5.643], [2.629, 7.913, 8.336], [7.718, 1.092, 9.723]]}}, "structure_relaxed_by_dft": {"cubic_cell_side_angstrom": 11.05, "positions_angstrom": {"Ca": [[0.699, 7.883, 2.558], [10.658, 4.166, 1.914], [10.402, 10.094, 8.375], [4.026, 9.623, 0.775], [6.562, 7.821, 3.289], [5.886, 1.891, 1.896], [0.602, 2.659, 9.335], [0.678, 2.123, 4.755]], "O": [[1.267, 3.46, 0.474], [4.13, 2.578, 6.497], [9.19, 10.848, 4.225], [6.653, 10.043, 3.667], [2.872, 4.915, 2.13], [3.278, 1.118, 8.632], [6.743, 2.744, 0.016], [6.148, 7.922, 9.906], [5.278, 3.738, 8.934], [7.798, 8.903, 8.152], [7.747, 7.322, 1.101], [10.837, 0.18, 1.078], [7.327, 7.711, 5.826], [7.102, 2.364, 7.75], [3.045, 9.639, 9.649], [9.364, 7.217, 10.129], [9.439, 2.632, 9.774], [3.131, 7.134, 6.273], [10.319, 8.503, 3.978], [1.848, 9.484, 1.507], [9.089, 10.559, 10.298], [10.332, 6.364, 1.51], [3.127, 2.144, 4.122], [0.849, 0.366, 9.234], [6.82, 0.448, 6.033], [2.384, 6.7, 3.752], [0.408, 10.763, 5.273], [3.224, 10.915, 5.782], [8.589, 4.563, 0.275], [6.174, 5.567, 11.033], [2.032, 8.971, 4.605], [6.548, 4.168, 2.11], [1.67, 0.918, 2.562], [7.546, 1.554, 3.427], [7.988, 4.076, 4.179], [5.498, 3.172, 4.19], [9.994, 2.557, 3.327], [9.403, 6.946, 7.537], [3.6, 4.527, 10.761], [8.875, 2.174, 5.702], [4.344, 0.31, 2.455], [1.442, 2.17, 6.891], [7.763, 4.591, 8.842], [10.323, 5.003, 9.21], [6.169, 10.546, 9.517], [9.534, 9.256, 6.34], [0.96, 4.332, 3.81], [3.62, 2.574, 1.556], [2.73, 3.66, 8.491], [1.489, 9.428, 7.219], [0.667, 7.275, 8.899], [9.898, 8.821, 1.1], [8.855, 0.591, 7.819], [5.266, 7.823, 1.329], [2.426, 0.528, 0.129], [5.24, 8.797, 7.547], [6.237, 4.718, 6.669], [3.412, 4.602, 4.847], [8.247, 10.843, 1.704], [4.015, 6.065, 8.558], [4.615, 8.215, 4.558], [5.941, 5.86, 4.15]], "Si": [[6.294, 9.119, 8.787], [2.391, 0.071, 9.55], [2.759, 3.852, 0.903], [8.46, 8.122, 6.879], [2.356, 5.064, 3.664], [7.887, 10.982, 3.314], [6.475, 4.44, 3.746], [3.206, 1.41, 2.661], [3.068, 7.753, 4.797], [10.166, 9.748, 4.906], [10.267, 6.636, 8.895], [9.021, 4.168, 9.756], [1.368, 10.987, 1.265], [6.564, 3.891, 7.972], [4.086, 3.137, 4.993], [8.648, 2.59, 4.145], [3.919, 4.588, 9.173], [6.97, 4.269, 0.53], [9.352, 7.321, 0.696], [7.938, 1.323, 6.74], [1.846, 10.097, 5.812], [2.889, 2.292, 7.544], [9.509, 10.359, 0.759], [6.283, 7.172, 0.278]], "Y": [[5.386, 6.638, 6.35], [5.263, 10.172, 5.589], [2.654, 7.898, 8.311], [7.71, 1.071, 9.677]]}}, "run_times": ["melt and quench on the learned potential PET-MAD-S 1.6 (with VASP's single points, to correct its pressure), 6 runs (98 to 103 atoms): 5,369 to 6,405 s each on 4 vCPUs (AMD EPYC).", "r²SCAN+rVV10 relaxation in VASP, 6 runs (98 to 103 atoms): 459 to 944 s each on 16 vCPUs (AMD EPYC, Intel Xeon).", "r²SCAN response to a field in VASP, 4 runs (98 to 103 atoms): 1,515 to 1,819 s each on 16 vCPUs (AMD EPYC, Intel Xeon).", "r²SCAN+rVV10 force constants in VASP, 4 runs (98 to 103 atoms): 532 to 667 s each on 16 vCPUs (AMD EPYC, Intel Xeon).", "r²SCAN+rVV10 elastic constants in VASP, 6 runs (98 to 103 atoms): 644 to 1,297 s each on 16 vCPUs (AMD EPYC, Intel Xeon).", "HSE06 levels in VASP, 4 runs (98 to 103 atoms): 202 to 389 s each on 16 vCPUs (AMD EPYC, Intel Xeon).", "r²SCAN optical spectrum in VASP, 4 runs (98 to 103 atoms): 505 to 735 s each on 16 vCPUs (AMD EPYC).", "r²SCAN response to a field in VASP (again, by damped steps, as the Born charges had missed their sum rule) (103 atoms): 2,616 s on 16 vCPUs (AMD EPYC)."]}